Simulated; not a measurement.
{"formula": "Ge4Se3S", "space_group": "P-1", "property": "a dopant's or impurity's charge states, levels and formation energy", "of": {"defect": "interstitial Co"}, "series": ["Guests between the atoms in Ge4Se3S (P-1)", "Co between the atoms in different crystals"], "results": {"r²SCAN+rVV10": {"method": {"name": "r²SCAN+rVV10 supercell at one k-point, searched from several starting structures in PBEsol, corrected for its size, and set against HSE06's band edges, with the energies of the states that are stable or nearly so from a larger supercell of 144 atoms at four k-points", "program": "VASP 6.6.1 for the supercells and the alignment of the band edges, and our DFT code for the host's permittivities, gap in HSE06 and competing phases, with our own scripts for the search, the relaxations and the size correction", "known_error": "As it's run here, against 10 measured levels of interstitials (all in Si or Ge), this method was 0.08 eV off on average, or 7% of the gap (18% at worst), where guessing mid-gap is 27% off. Any that it didn't find in the gap (2) count as at its edge. That passed our mark. The tests of the method as it's run here weren't blind: the calculation, and our rules for which values count, were refined after results on those cases had been seen, though nothing was fitted to them. Formation energies were checked only for 8 interstitial 3d metals in Si, and were 0.43 eV (16%) from measured ones on average, and mostly too low.", "formation_energies": "They are VASP's, all lowered by 0.03 eV, which is our DFT code's difference from it on single points at a charge of +1, each with its own elements. That is because VASP's PAW files here are lighter. At a charge of −1 the shifted energy still lies about 0.10 eV below our DFT code's."}, "values": {"host_band_gap_in_HSE06_eV": 1.46, "stable_charges": [2, 1, 0, -1], "transition_levels": [{"charges": "+2/+1", "above_valence_band_eV": 0.17, "below_conduction_band_eV": 1.28}, {"charges": "+1/0", "above_valence_band_eV": 0.74, "below_conduction_band_eV": 0.72}, {"charges": "0/-1", "above_valence_band_eV": 0.81, "below_conduction_band_eV": 0.65}], "formation_energy_with_fermi_level_at_valence_band_top_eV": {"+3": 1.24, "+2": 1.0, "+1": 1.18, "0": 1.92, "-1": 2.73}, "formation_energy_with_fermi_level_in_mid_gap_eV": 1.91, "growth_for_these_energies": {"favours_the_defect": "most", "chemical_potentials_from_elements_at_0_K_eV": {"Co": -0.9}, "in_equilibrium_with": ["the phases into which the crystal would decompose, in its place", "elemental Ge", "solid GeS₂ from the Materials Project", "solid Co₂Ge₃S₃ from the Materials Project"]}, "unpaired_electrons": {"+2": null, "+1": 2, "0": 1, "-1": 0}}, "bader_charges": {"method": "Bader's partition of r²SCAN+rVV10's density in our DFT code, on VASP's structures and spins, in units of e. They are usually much smaller than formal charges.", "by_the_cell's_charge": {"+2": {"guest": 0.39, "nearest_neighbours": [{"element": "Ge", "count": 3, "mean_charge": 0.76, "in_the_perfect_crystal": 0.74}, {"element": "Se", "count": 1, "mean_charge": -0.66, "in_the_perfect_crystal": -0.68}, {"element": "S", "count": 2, "mean_charge": -0.83, "in_the_perfect_crystal": -0.86}]}, "+1": {"guest": 0.4, "nearest_neighbours": [{"element": "Ge", "count": 3, "mean_charge": 0.71, "in_the_perfect_crystal": 0.74}, {"element": "Se", "count": 1, "mean_charge": -0.69, "in_the_perfect_crystal": -0.68}, {"element": "S", "count": 2, "mean_charge": -0.87, "in_the_perfect_crystal": -0.86}]}, "0": {"guest": 0.25, "nearest_neighbours": [{"element": "Ge", "count": 3, "mean_charge": 0.64, "in_the_perfect_crystal": 0.74}, {"element": "Se", "count": 1, "mean_charge": -0.68, "in_the_perfect_crystal": -0.68}, {"element": "S", "count": 1, "mean_charge": -0.88, "in_the_perfect_crystal": -0.86}]}, "−1": {"guest": 0.11, "nearest_neighbours": [{"element": "Ge", "count": 3, "mean_charge": 0.58, "in_the_perfect_crystal": 0.74}, {"element": "Se", "count": 1, "mean_charge": -0.69, "in_the_perfect_crystal": -0.68}, {"element": "S", "count": 2, "mean_charge": -0.87, "in_the_perfect_crystal": -0.86}]}}}, "second_code": {"method": "Our DFT code repeated the stable states in r²SCAN+rVV10 as single points on VASP's structures and spins, with its own PAW files and its own energies of the elements. It then searched each for a lower electronic state, with the spin free and the atoms held. The structures, the band edges, any change in a larger supercell and any hydrogen-like estimate are taken from the first calculation, so those aren't checked.", "levels_above_valence_band": {"(+2/+1)": {"VASP_eV": 0.17, "dft_eV": 0.15, "difference_as_percent_of_the_gap": -1.6}, "(+1/0)": {"VASP_eV": 0.74, "dft_eV": 0.79, "difference_as_percent_of_the_gap": 3.4}, "(0/−1)": {"VASP_eV": 0.81, "dft_eV": 0.86, "difference_as_percent_of_the_gap": 3.8}}, "formation_energy_from_the_elements_in_mid_gap": {"VASP_eV": 1.03, "dft_eV": 1.0, "difference_as_percent": -2.4}, "search_by_charge": {"+2": "It found no state more than 0.05 eV lower.", "+1": "It found no state more than 0.05 eV lower.", "0": "It found no state more than 0.05 eV lower.", "−1": "It found no state more than 0.05 eV lower."}}, "g0w0": {"method": "Our DFT code ran G₀W₀ from r²SCAN, without spin–orbit coupling, on the host's own cell, with a k-mesh of 3×3×2, and on the defect's closed shells, with the supercell's 64 sites and one k-point. A closed shell's quasiparticle gives the level with the atoms held, and our own code corrects that for the cell's size, taking its charge as a point. VASP's energy of the relaxation that follows is added where an electron leaves, and subtracted where one arrives. A level that takes several electrons at once is the mean of its steps. These levels weren't converged in the cell's size or checked against measurements, and a d or f level can depend strongly on the functional from which G₀W₀ starts.", "host's_gap_eV": 1.6, "levels": {"(0/−1)": {"r²SCAN+rVV10's_level_as_percent_of_HSE06's_gap": 56, "G₀W₀'s_level_above_its_valence_band_eV": 0.93, "as_percent_of_its_gap": 58, "steps": [{"from_charge": -1, "to_charge": 0, "G₀W₀'s_level_with_the_atoms_held_eV": 0.57, "r²SCAN+rVV10's_relaxation_energy_eV": 0.36}]}}}}, "HSE06": {"method": {"name": "HSE06 supercell at one k-point, with the atoms relaxed from where r²SCAN+rVV10 left them after a search in PBEsol, and also from where the other hybrid did, and corrected for its size, with r²SCAN+rVV10's changes of energy in a larger supercell of 144 atoms at four k-points", "program": "Our DFT code, after the semilocal runs in VASP 6.6.1, with our own scripts for the search, the relaxations and the size correction", "known_error": "As it's run here, against 9 measured levels of interstitials (all in Si or Ge), this method was 0.13 eV off on average, or 12% of the gap (28% at worst), where guessing mid-gap is 26% off. Any that it didn't find in the gap (2) count as at its edge. That missed our pass mark, since it lacked over a fifth of the levels. It gave no value for 1 more. The tests of the method as it's run here weren't blind: the calculation, and our rules for which values count, were refined after results on those cases had been seen, though nothing was fitted to them."}, "values": {"host_band_gap_eV": 1.46, "stable_charges": [2, 1, 0, -1], "transition_levels": [{"charges": "+2/+1", "above_valence_band_eV": 0.29, "below_conduction_band_eV": 1.17}, {"charges": "+1/0", "above_valence_band_eV": 1.11, "below_conduction_band_eV": 0.36}, {"charges": "0/-1", "above_valence_band_eV": 1.25, "below_conduction_band_eV": 0.22}], "capture_of_a_carrier": {"check_of_the_relaxation_energy": {"method": "r²SCAN+rVV10 in VASP, on its own structures, corrected for each cell's size", "in_the_first_supercell_at_one_k_point_eV": 0.42, "in_144_atoms_with_four_k_points_eV": 0.38}, "charge_before": 0, "captures": "hole", "zero_phonon_line_eV": 1.11, "relaxation_energy_eV": 0.52, "mean_phonon_energy_meV": 14, "huang_rhys_factor": 38.6, "classical_barrier_to_nonradiative_capture_eV": 0.16, "emission_peak_if_radiative_eV": 0.58, "emission_width_at_300_K_eV": 0.39}}}, "DD-RSH-CAM": {"method": {"name": "DD-RSH-CAM supercell at one k-point, with the atoms relaxed from where r²SCAN+rVV10 left them after a search in PBEsol, and also from where the other hybrid did, and corrected for its size, with r²SCAN+rVV10's changes of energy in a larger supercell of 144 atoms at four k-points", "program": "Our DFT code, after the semilocal runs in VASP 6.6.1, with our own scripts for the search, the relaxations and the size correction", "known_error": "As it's run here, against 9 measured levels of interstitials (all in Si or Ge), this method was 0.23 eV off on average, or 20% of the gap (54% at worst), and mostly too high, where guessing mid-gap is 26% off. Any that it didn't find in the gap (2) count as at its edge. That missed our pass mark, since it lacked over a fifth of the levels. It gave no value for 1 more. The tests of the method as it's run here weren't blind: the calculation, and our rules for which values count, were refined after results on those cases had been seen, though nothing was fitted to them."}, "values": {"host_band_gap_eV": 1.41, "stable_charges": null, "transition_levels": [{"charges": "+2/+1", "above_valence_band_eV": 1.05, "below_conduction_band_eV": 0.36}, {"charges": "+1/0", "above_valence_band_eV": 1.13, "below_conduction_band_eV": 0.28, "doubt": "One of its states may have a widely spread carrier, so it is less sure"}, {"charges": "0/-1", "above_valence_band_eV": null, "below_conduction_band_eV": null}], "capture_of_a_carrier": {"charge_before": 1, "captures": "hole", "zero_phonon_line_eV": 1.05, "relaxation_energy_eV": 0.68, "mean_phonon_energy_meV": 12, "huang_rhys_factor": 56.1, "classical_barrier_to_nonradiative_capture_eV": 0.05, "emission_peak_if_radiative_eV": null, "emission_width_at_300_K_eV": null}}}}, "formation_energy_from_the_elements_in_mid_gap": {"about": "The guest comes from its element at 0 K, and any atom that it replaces returns to its own, so no compound limits their chemical potentials. The Fermi level is in the middle of HSE06's gap, and each method has its own lowest charge there. The elements have r²SCAN's structures and magnetic orders in each method, but for weak moments and moves worth under 0.05 eV, and any change that r²SCAN found in a larger supercell is added in each. Unless it's noted otherwise, the r²SCAN and rev-vdW-DF2 values are VASP's, shifted by our DFT code's difference from it on single points in r²SCAN. The HSE06 value comes from the same code and supercells as its levels, with no dispersion forces. The rev-vdW-DF2 value comes from single points in VASP on r²SCAN's structures and spins, at each charge within 0.5 eV of the lowest in r²SCAN. HSE06's and rev-vdW-DF2's formation energies haven't been checked against measurements. The charge in mid-gap is +1 in r²SCAN+rVV10, +1 in HSE06, −1 in rev-vdW-DF2. HSE06's value rests on elemental Co, and a hybrid is poorly suited to a magnetic metal.", "r²SCAN+rVV10": {"program": "VASP, shifted towards our DFT code", "charge": 1, "energy_eV": 1.0}, "HSE06": {"program": "our DFT code", "charge": 1, "energy_eV": 0.39, "by_charge_with_fermi_level_at_valence_band_top_eV": {"+2": -0.64, "+1": -0.35, "0": 0.76, "−1": 2.01}}, "rev-vdW-DF2": {"program": "VASP, shifted towards our DFT code", "charge": -1, "energy_eV": 0.78}, "agreement": {"on_the_sign": "they agree", "spread_eV": 0.61, "spread_as_percent_of_the_mean_size": 84}}, "explaining_quantities": {"about": "These are for the first supercell, and the charges that came out stable, except those whose energy is only an estimate. Each functional relaxes from the last one's structure, and stops once it's predicted to gain under 8 meV more (16 in r²SCAN, after its first step), so distances may be a few hundredths of an Å off its own minimum, or still the last one's. One k-point can split bonds that should be equal, by as much as 6% for a soft centre in a narrow gap, and so a splitting of that size doesn't show a real distortion. A guest's move off its site may be false too. Orbitals are Kohn–Sham ones at the supercell's one k-point, which misses the band edges, and count from that functional's own valence-band top with no correction for the cell's charge, so they aren't transition levels. The nearest atoms needn't all be bonded.", "host_band_edges_on_r²SCAN+rVV10's_structure_with_the_mean_potentials_aligned": {"r²SCAN+rVV10": {"valence_band_top_eV": 0.0, "conduction_band_bottom_eV": 1.1}, "HSE06": {"valence_band_top_eV": -0.16, "conduction_band_bottom_eV": 1.3}}, "host_static_permittivity_in_r²SCAN_principal_values": [17.0, 17.6, 21.9], "r²SCAN+rVV10": {"moments_and_shares": "within VASP's atomic spheres", "by_charge": {"+2": {"is_settled": false, "nearest_atoms_Å": {"Ge": [2.27, 2.39, 2.46], "S": [2.3, 2.43], "Se": [2.52]}, "largest_move_of_a_host_atom_Å": 0.89, "the_cell's_moment_μB": 1, "moment_on_the_guest_μB": 1.05, "highest_filled_orbital": {"eV": -0.16, "percent_on_the_guest": 5}, "lowest_empty_orbital": {"eV": 0.43, "percent_on_the_guest": 34}}, "+1": {"nearest_atoms_Å": {"Ge": [2.27, 2.44, 2.47], "S": [2.35, 2.55], "Se": [2.57]}, "largest_move_of_a_host_atom_Å": 0.31, "the_cell's_moment_μB": 2, "moment_on_the_guest_μB": 1.58, "highest_filled_orbital": {"eV": 0.05, "percent_on_the_guest": 22}, "lowest_empty_orbital": {"eV": 1.16, "percent_on_the_guest": 3}}, "0": {"nearest_atoms_Å": {"S": [2.21, 2.75], "Ge": [2.3, 2.3, 2.49], "Se": [2.51]}, "largest_move_of_a_host_atom_Å": 0.56, "the_cell's_moment_μB": 1, "moment_on_the_guest_μB": 1.12, "highest_filled_orbital": {"eV": 0.28, "percent_on_the_guest": 34}, "lowest_empty_orbital": {"eV": 1.17, "percent_on_the_guest": 6}}, "-1": {"nearest_atoms_Å": {"S": [2.16, 2.52], "Ge": [2.33, 2.33, 2.34], "Se": [2.63]}, "largest_move_of_a_host_atom_Å": 0.76, "the_cell's_moment_μB": 0, "highest_filled_orbital": {"eV": 0.26, "percent_on_the_guest": 24}, "lowest_empty_orbital": {"eV": 1.22, "percent_on_the_guest": 8}}}}, "HSE06": {"moments_and_shares": "Hirshfeld's and Voronoi's, in our DFT code", "by_charge": {"+2": {"nearest_atoms_Å": {"S": [2.3, 2.41], "Ge": [2.43, 2.66, 2.69], "Se": [2.51]}, "largest_move_of_a_host_atom_Å": 0.73, "the_cell's_moment_μB": 3, "moment_on_the_guest_μB": 2.38, "highest_filled_orbital": {"eV": -0.16, "percent_on_the_guest": 0}, "lowest_empty_orbital": {"eV": 1.34, "percent_on_the_guest": 36}}, "+1": {"nearest_atoms_Å": {"Ge": [2.33, 2.53, 2.57], "S": [2.43, 2.47], "Se": [2.56]}, "largest_move_of_a_host_atom_Å": 0.34, "the_cell's_moment_μB": 2, "moment_on_the_guest_μB": 1.73, "highest_filled_orbital": {"eV": -0.06, "percent_on_the_guest": 7}, "lowest_empty_orbital": {"eV": 1.54, "percent_on_the_guest": 2}}, "0": {"nearest_atoms_Å": {"S": [2.26, 2.77], "Ge": [2.35, 2.42, 2.58], "Se": [2.54]}, "largest_move_of_a_host_atom_Å": 0.6, "the_cell's_moment_μB": 1, "moment_on_the_guest_μB": 1.54, "highest_filled_orbital": {"eV": 0.54, "percent_on_the_guest": 12}, "lowest_empty_orbital": {"eV": 1.54, "percent_on_the_guest": 2}}, "-1": {"nearest_atoms_Å": {"S": [2.23, 2.61], "Ge": [2.39, 2.44, 2.45], "Se": [2.69]}, "largest_move_of_a_host_atom_Å": 0.86, "the_cell's_moment_μB": 0, "moment_on_the_guest_μB": 1.34, "highest_filled_orbital": {"eV": 0.67, "percent_on_the_guest": 14}, "lowest_empty_orbital": {"eV": 1.54, "percent_on_the_guest": 3}}}}, "DD-RSH-CAM": {"moments_and_shares": "Hirshfeld's and Voronoi's, in our DFT code", "by_charge": {"+2": {"is_settled": false, "nearest_atoms_Å": {"S": [2.36, 2.43], "Ge": [2.48, 2.76, 2.82], "Se": [2.54]}, "largest_move_of_a_host_atom_Å": 0.71, "the_cell's_moment_μB": 3, "moment_on_the_guest_μB": 2.71, "highest_filled_orbital": {"eV": -0.15, "percent_on_the_guest": 0}, "lowest_empty_orbital": {"eV": 1.45, "percent_on_the_guest": 3}}, "+1": {"is_settled": false, "nearest_atoms_Å": {"S": [2.31, 2.75], "Ge": [2.5, 2.61, 2.7], "Se": [2.59]}, "largest_move_of_a_host_atom_Å": 0.53, "the_cell's_moment_μB": 2, "moment_on_the_guest_μB": 2.6, "highest_filled_orbital": {"eV": 0.48, "percent_on_the_guest": 10}, "lowest_empty_orbital": {"eV": 1.4, "percent_on_the_guest": 3}}, "0": {"is_settled": false, "nearest_atoms_Å": {"S": [2.35, 2.77], "Ge": [2.52, 2.59, 2.7], "Se": [2.61]}, "largest_move_of_a_host_atom_Å": 0.63, "the_cell's_moment_μB": 3, "moment_on_the_guest_μB": 2.67, "highest_filled_orbital": {"eV": 0.97, "percent_on_the_guest": 5}, "lowest_empty_orbital": {"eV": 1.54, "percent_on_the_guest": 2}}, "-1": {"is_settled": false, "nearest_atoms_Å": {"S": [2.33, 2.65], "Ge": [2.6, 2.61, 2.62], "Se": [2.75]}, "largest_move_of_a_host_atom_Å": 1.05, "the_cell's_moment_μB": 2, "moment_on_the_guest_μB": 2.6, "highest_filled_orbital": {"eV": 0.86, "percent_on_the_guest": 7}, "lowest_empty_orbital": {"eV": 1.52, "percent_on_the_guest": 2}}}}}, "structure": {"host": {"relaxed_in": "r²SCAN+rVV10", "relaxed_by": "our DFT code", "cell": {"a": 5.879, "b": 5.879, "c": 11.485, "alpha": 101.76, "beta": 102.22, "gamma": 100.71}, "sites": [["Ge", "2i", 0.1277, 0.246, 0.1248], ["Ge", "2i", 0.2418, 0.616, 0.6208], ["Ge", "2i", 0.2437, 0.8702, 0.3798], ["Ge", "2i", 0.3627, 0.2547, 0.8678], ["Se", "2i", 0.2075, 0.697, 0.1512], ["Se", "2i", 0.2975, 0.8064, 0.8498], ["Se", "2i", 0.3033, 0.2989, 0.3545], ["S", "2i", 0.1889, 0.2112, 0.6502]], "starting_structure": "an ordered model of a disordered alloy, made by putting other elements into a structure from the Materials Project or the Crystallography Open Database and relaxing it with the learned potential PET-OMat"}, "defect_in_r²SCAN+rVV10": {"supercell_vectors_Å": [[-11.759, 0.017, -0.021], [3.539, -2.952, -10.849], [-3.71, -11.548, 0.007]], "the_16_nearest_atoms_from_the_guest_by_charge_Å": {"+2, not settled": [["Ge", -1.37, 1.21, -1.36], ["S", 0.99, -0.72, 1.94], ["Ge", -1.38, -1.02, 1.66], ["S", -0.14, -2.02, -1.34], ["Ge", 0.74, 1.69, 1.62], ["Se", 1.99, 0.71, -1.38], ["Ge", 2.26, -1.81, -1.08], ["Se", -0.88, 0.72, -3.72], ["Se", -2.71, 2.3, 1.82], ["S", -1.35, 3.54, -1.42], ["Se", -3.78, 0.77, -1.37], ["Ge", 1.06, 3.95, -1.06], ["Ge", -3.69, -1.78, -1.04], ["Se", -1.56, -3.49, 1.84], ["Ge", -0.65, -1.82, -3.77], ["Se", 3.19, 2.22, 1.83]], "+1": [["Ge", 1.4, -1.19, 1.34], ["S", -0.97, 0.87, -1.96], ["Ge", -0.77, -1.68, -1.59], ["Ge", 1.51, 1.11, -1.61], ["S", 0.14, 2.13, 1.39], ["Se", -2.06, -0.61, 1.42], ["Ge", -2.27, 1.91, 1.14], ["Se", 2.68, -2.2, -1.79], ["Se", 0.88, -0.67, 3.74], ["S", 1.38, -3.54, 1.47], ["Se", 3.83, -0.7, 1.42], ["Ge", -1.03, -3.89, 1.07], ["Se", -3.22, -2.16, -1.8], ["Ge", 0.66, 1.87, 3.79], ["Ge", 3.71, 1.85, 1.09], ["Se", 1.58, 3.61, -1.82]], "0": [["S", -0.83, 1.25, -1.63], ["Ge", 1.48, -1.05, 1.41], ["Ge", -0.43, -1.99, -1.07], ["Ge", 1.67, 1.24, -1.38], ["Se", -1.9, -0.54, 1.55], ["S", 0.32, 2.25, 1.55], ["Ge", -2.1, 1.98, 1.29], ["Se", 2.86, -2.15, -1.63], ["Se", -3.02, -2.09, -1.57], ["Se", 1.0, -0.56, 3.83], ["S", 1.47, -3.41, 1.6], ["Ge", -0.92, -3.8, 1.26], ["Se", -0.11, -2.1, -3.68], ["Se", 3.93, -0.59, 1.54], ["Ge", -1.08, 1.11, -4.01], ["Se", 1.77, 3.74, -1.65]], "-1": [["S", -1.23, 1.0, -1.47], ["Ge", 1.94, 0.8, -1.01], ["Ge", 1.37, -1.2, 1.46], ["Ge", -0.44, -2.07, -1.0], ["S", 0.27, 1.96, 1.56], ["Se", -1.92, -0.78, 1.61], ["Ge", -2.15, 1.74, 1.38], ["Se", 2.81, -2.38, -1.55], ["Se", 0.95, -0.76, 3.9], ["Ge", -1.1, 0.87, -3.84], ["Se", 1.69, 3.41, -1.52], ["Se", -3.06, -2.29, -1.5], ["S", 1.39, -3.57, 1.63], ["Ge", -1.56, 3.68, -1.33], ["Se", 2.14, 0.53, -3.59], ["Se", 3.84, -0.82, 1.6]]}}}, "notes": {"on all the methods": ["Charges from +3 to −1 were calculated, in a supercell of 64 atoms whose images lie 11.8 Å apart. There, at one mean-value k-point, away from Γ, VASP relaxed 137 defect structures with PBEsol, and then, with r²SCAN+rVV10, the best at each charge that the defect held. A relaxation stops, often at its first step in the second functional, once it is predicted to gain under 4 meV more in the first or 8 meV in the second (16 after its first step), and that gain is counted. One that runs out of steps may have up to 50 meV left. The size correction (after Kumagai and Oba) uses a static permittivity of 17 to 22 by axis. Of the structures in PBEsol, 60 began from random places, at charges of +3, +2, +1, 0 and −1, and one of these came to no usable end. Where PBEsol left other forms near the best there, the lowest few were relaxed in r²SCAN+rVV10 too. Last, two in PBEsol began from the best structure of a nearby charge. That stage found no clearly lower state that is counted. Since the first supercell's size can decide between close structures, two more of them, at charges of +2 and +1, were relaxed in r²SCAN+rVV10 in a larger one too. No clearly lower state came of that.", "Only its likeliest places and some random ones were calculated, so a lower one may have been missed.", "A guest that takes a host atom's site, and leaves that atom between the others, can count as this defect too, but the search often misses such forms. The values aren't compared with those of the two as separate defects, which may cost less.", "Only the nearest neighbours are listed, so longer bonds may be left out.", "Every value leaves out spin–orbit coupling, which in r²SCAN+rVV10 hardly changes the host's gap.", "The host was relaxed with its symmetry kept. On a coarser k-mesh that both codes took, VASP's gap with the supercell's PAW files differs from our DFT code's in HSE06 by −0.006 eV (−0.4%), and in DD-RSH-CAM by +0.026 eV (+1.8%).", "DD-RSH-CAM's share of exact exchange comes from the electronic permittivity in r²SCAN, and wasn't made self-consistent. Fitted to the screening in the random-phase approximation on r²SCAN's bands, its inverse range is 1.24 Å⁻¹.", "The search can still miss a lower structure. In 91 settled defects of a random sample, twelve further random starting structures at each charge that they held lowered the least energy at some Fermi level by over 0.1 eV in 11, in r²SCAN's first supercell. The median of those falls was 0.4 eV (17% of the gap), and the largest 1.9 eV. Counting unstable charges too, 27 of 424 states fell by over 0.1 eV. This record's values include no such further random structures.", "To scale any error here, 0.1 eV is 6.9% of this crystal's gap in HSE06. The tests and other runs of ours that the methods' notes cite mostly used earlier builds of the programs."], "on r²SCAN+rVV10": ["At a charge of +2, HSE06's search found another spin lower, by up to 0.33 eV. That may not have been run or counted in r²SCAN, so its energy there may be too high, and a level wrong or missing.", "Aligned by the mean electrostatic potential, HSE06's valence-band top lies 0.16 eV below r²SCAN+rVV10's, and its conduction-band bottom 0.19 eV above r²SCAN+rVV10's, whose gap is 1.10 eV with the supercell's settings. Unless it is said below, a deep level stays put while those edges move, so its depth changes by that edge's shift.", "With r²SCAN+rVV10, VASP also relaxed the states that are stable or nearly so in a larger supercell, of 144 atoms whose images lie 15.6 Å apart, and corrected them likewise. That changed their energies by −0.08 eV at +3, −0.06 eV at +2, −0.05 eV at +1, −0.05 eV at 0 and −0.05 eV at −1. In that cell they and the perfect crystal were last relaxed with four k-points in place of one, which by itself changed their energies by up to 0.04 eV. The results include those changes, while the structures and the relaxation that follows a capture are the first cell's. Any other charge takes the change of the nearest one that was repeated. Counting from the valence-band top, the first cell alone gave (+2/+1) at 0.17 eV; (+1/0) at 0.74 eV; (0/−1) at 0.81 eV.", "At a charge of +2, with one unpaired electron and 79% of the atoms' spin on one Co, it has 3 Ge at 2.27 to 2.46 Å, 2 S at 2.30 to 2.43 Å and 1 Se at 2.52 Å, and one Ge atom has moved 0.9 Å away from it. At a charge of +1, with two unpaired electrons and 81% of the atoms' spin on one Co, it has 3 Ge at 2.27 to 2.47 Å, 2 S at 2.35 to 2.55 Å and 1 Se at 2.57 Å. At a charge of 0, with one unpaired electron and 74% of the atoms' spin on one Co, it has 1 S at 2.21 Å, 3 Ge at 2.30 to 2.49 Å and 1 Se at 2.51 Å. At a charge of −1, it has 2 S at 2.16 to 2.52 Å, 3 Ge at 2.33 Å and 1 Se at 2.63 Å, and one S atom has moved 0.8 Å off its site.", "These energies put the crystal 31 meV per atom above its competing phases of other formulas, so it is taken as level with them, which narrows the chemical potentials' range or fixes them. From its element at 0 K, whatever else that would form, it costs 0.90 eV less.", "At a charge of 0 the defect can capture a hole from the valence-band top, which frees 0.74 eV. The atoms then move, by 7.2 amu^½ Å in mass-weighted distance, and give 0.42 eV to phonons, so the emission peaks at 0.32 eV. Of that relaxation, 0.06 eV is the correction for the cell's size, mostly for the ions' polarisation beyond it. The motion and its forces are only those within the cell. The two states' parabolas cross 0.06 eV up, which is the classical barrier to capture without light. Any error in HSE06's gap passes into these energies. With the atoms held, the captured hole's level lies near its band as the supercell's own run has that, which needn't be at the edge from which these energies count. So it may be mixed with that band's states, which would weaken the forces, and the phonons' energy, the Huang–Rhys factor and any emission's width aren't settled. This isn't the light of a transition within Co's own d or f shells, which wasn't calculated. By these energies so much of what the capture frees goes to phonons that it would hardly give light, so its peak is only for information. In our tests of an earlier version of this method in GaN, emission peaks were 0.15 to 0.9 eV too low, or 4 to 26% of its gap.", "Where Co has a partly filled d or f shell, its levels are less sure, since r²SCAN misplaces such a shell. The spin isn't settled, since in the first supercell, with three unpaired electrons the charge of +2 lies only about 0.07 eV higher than with one. That near the valence-band top, and at so high a charge, (+2/+1) may not lie in the gap at all, given the error of the correction for the cell's size.", "The charge 0 is stable by only 0.04 eV, which is within this method's error, so it may not be stable at all.", "The chemical potentials rest on energies at 0 K in r²SCAN+rVV10, by our DFT code, of the elements, the host and any competing phases, each relaxed within its symmetry and searched for lower magnetic states in small cells. Those phases were picked from lists of known and predicted crystals by earlier calculations and learned potentials' estimates, so one may have been missed. Unmeasured cells that seem to be only the host with a little of the guest weren't counted."], "on HSE06": ["Our DFT code then relaxed the perfect cell and nine of the defect's structures in HSE06, on the same lattice but without dispersion forces. The perfect cell's atoms moved by up to 0.02 Å, which gained 0.02 eV, and the defect's structures were given the same moves beforehand. The valence-band top and the gap of 1.47 eV are HSE06's by our DFT code for the crystal's own cell, whose atoms were relaxed likewise, but on a k-mesh and with its symmetry kept. That widened the gap by 0.01 eV.", "At each structure's end our DFT code searched for a lower electronic state, with the net spin free. The atoms were held in that search, so it can miss a state that is lower only once they have moved. At a charge of +2 the state that counts is that search's, with three unpaired electrons, and lies 0.33 eV below the state with one unpaired electron from which the search began, which is part of its gain on relaxing. At a charge of −1 the state that counts is that search's, with opposed moments and no net spin, and lies 0.21 eV below the state with no net spin from which the search began, which is part of its gain on relaxing.", "At a charge of +2 the defect was also relaxed from the structure and spin that it has in DD-RSH-CAM, which gave no clearly lower state that it holds tightly. At a charge of +1 the defect was also relaxed from the structure and spin that it has in DD-RSH-CAM, which gave no clearly lower state that it holds tightly.", "With r²SCAN+rVV10, VASP also relaxed the states that are stable or nearly so in a larger supercell, of 144 atoms whose images lie 15.6 Å apart, and corrected them likewise. That changed their energies by −0.08 eV at +3, −0.06 eV at +2, −0.05 eV at +1, −0.05 eV at 0 and −0.05 eV at −1. In that cell they and the perfect crystal were last relaxed with four k-points in place of one, which by itself changed their energies by up to 0.04 eV. HSE06 wasn't run in that cell, and its energies at those charges are given the same changes. Any other charge takes the change of the nearest one that was repeated.", "As the Fermi level rises through the gap, the defect's charge goes from +2 to +1, then 0, then −1. (+2/+1) lies 0.29 eV above the valence-band top and 1.17 eV below the conduction-band bottom. (+1/0) lies 1.11 eV above the valence-band top and 0.36 eV below the conduction-band bottom. (0/−1) lies 1.25 eV above the valence-band top and 0.22 eV below the conduction-band bottom.", "Counting from the valence-band top, the study from r²SCAN+rVV10's energies, in HSE06's gap of 1.46 eV on r²SCAN's structure, has (+2/+1) at 0.17 eV; (+1/0) at 0.74 eV; (0/−1) at 0.81 eV.", "At a charge of +2, with three unpaired electrons and 79% of the atoms' spin on one Co, it has 2 S at 2.30 to 2.41 Å, 3 Ge at 2.43 to 2.69 Å and 1 Se at 2.51 Å, and one Ge atom has moved 0.7 Å away from it. At a charge of +1, with two unpaired electrons and 84% of the atoms' spin on one Co, it has 3 Ge at 2.33 to 2.57 Å, 2 S at 2.43 to 2.47 Å and 1 Se at 2.56 Å. At a charge of 0, with one unpaired electron and 66% of the atoms' spin on one Co, it has 1 S at 2.26 Å, 3 Ge at 2.35 to 2.58 Å and 1 Se at 2.54 Å. At a charge of −1, it has 2 S at 2.23 to 2.61 Å, 3 Ge at 2.39 to 2.45 Å and 1 Se at 2.69 Å, and one S atom has moved 0.9 Å off its site.", "The defect's own relaxation in HSE06 gained 0.04 eV at +3, 0.41 eV at +2, 0.09 eV at +1, 0.10 eV at 0 and 0.24 eV at −1.", "At a charge of 0 the defect can capture a hole from the valence-band top, which frees 1.11 eV. The atoms then move, by 8.1 amu^½ Å in mass-weighted distance, and give 0.52 eV to phonons, so the emission peaks at 0.58 eV. Of that relaxation, 0.06 eV is the correction for the cell's size, mostly for the ions' polarisation beyond it. The motion and its forces are only those within the cell. By the forces that set off that motion, the phonons' mean energy is 14 meV, and so the Huang–Rhys factor is 39. That makes the band 0.20 eV wide at half its height in the cold, and 0.39 eV at 300 K. The two states' parabolas cross 0.16 eV up, which is the classical barrier to capture without light. Any error in HSE06's gap passes into these energies. Stiff modes rule the phonons' mean energy, so the Huang–Rhys factor is a lower bound. This isn't the light of a transition within Co's own d or f shells, which wasn't calculated. This hybrid's light, as it's calculated here, wasn't checked against measurement.", "Where Co has a partly filled d or f shell, its levels are less sure, since its starting structures and spins come from semilocal functionals, and a hybrid too can misplace such a shell. That near the valence-band top, and at so high a charge, (+2/+1) may not lie in the gap at all, given the error of the correction for the cell's size.", "The charge 0 is stable by only 0.07 eV, which is within this method's error, so it may not be stable at all."], "on DD-RSH-CAM": ["Our DFT code then relaxed the perfect cell and ten of the defect's structures in DD-RSH-CAM, on the same lattice but without dispersion forces. The perfect cell's atoms moved by up to 0.02 Å, which gained 0.01 eV, and the defect's structures were given the same moves beforehand. The valence-band top and the gap of 1.41 eV are DD-RSH-CAM's by our DFT code for the crystal's own cell, whose atoms were relaxed likewise, but on a k-mesh and with its symmetry kept. That hardly changed the gap. DD-RSH-CAM's share of exact exchange falls from 100% at short range to 8% at long range, which is the inverse of the crystal's electronic permittivity, and is half way between at 0.4 Å.", "A carrier is widely spread in the hybrid. Such an electron's level is less sure, and for interstitial 3d metals in Si has come out too shallow. The levels beside a charge of −1 aren't settled.", "At each structure's end our DFT code searched for a lower electronic state, with the net spin free. The atoms were held in that search, so it can miss a state that is lower only once they have moved. At a charge of +3 it found a state 1.70 eV lower, with a net moment of 2.0 μB, which isn't counted, since a carrier is in a band or a wide orbital there, which gains too much by exchange with itself in so small a cell. At a charge of +1 the state that counts is that search's, with two unpaired electrons, and lies 2.25 eV below the state with no net spin from which the search began, which is part of its gain on relaxing. At a charge of 0 the state that counts is that search's, with three unpaired electrons, and lies 0.28 eV below the state with one unpaired electron from which the search began, which is part of its gain on relaxing. At a charge of −1 the state that counts is that search's, with two unpaired electrons, and lies 1.91 eV below the state with no net spin from which the search began, which is part of its gain on relaxing.", "At a charge of +2 the defect was also relaxed from the structure and spin that it has in HSE06, which gave the state that counts, whose gain on relaxing is from there. At a charge of 0 the defect was also relaxed from the structure and spin that it has in HSE06, which gave no clearly lower state that it holds tightly. At a charge of −1 the defect was also relaxed from the structure and spin that it has in HSE06, which gave no clearly lower state that it holds tightly.", "With r²SCAN+rVV10, VASP also relaxed the states that are stable or nearly so in a larger supercell, of 144 atoms whose images lie 15.6 Å apart, and corrected them likewise. That changed their energies by −0.08 eV at +3, −0.06 eV at +2, −0.05 eV at +1, −0.05 eV at 0 and −0.05 eV at −1. In that cell they and the perfect crystal were last relaxed with four k-points in place of one, which by itself changed their energies by up to 0.04 eV. DD-RSH-CAM wasn't run in that cell, and its energies at those charges are given the same changes. Any other charge takes the change of the nearest one that was repeated.", "As the Fermi level rises through the gap, the defect's charge seems to go from +2 to +1, then 0, then −1. (+2/+1) lies 1.05 eV above the valence-band top and 0.36 eV below the conduction-band bottom. (+1/0) lies 1.13 eV above the valence-band top and 0.28 eV below the conduction-band bottom. (0/−1) isn't settled, and came out 1.21 eV above the valence-band top and 0.21 eV below the conduction-band bottom.", "Counting from the valence-band top, the study from r²SCAN+rVV10's energies, in HSE06's gap of 1.5 eV, has (+2/+1) at 0.17 eV; (+1/0) at 0.74 eV; (0/−1) at 0.81 eV. That puts (+2/+1) 1.28 eV, (+1/0) 0.72 eV and (0/−1) 0.64 eV below HSE06's conduction-band bottom.", "At a charge of +2, with three unpaired electrons and 90% of the atoms' spin on one Co, it has 2 S at 2.36 to 2.43 Å, 3 Ge at 2.48 to 2.82 Å and 1 Se at 2.54 Å, and one Ge atom has moved 0.7 Å away from it. At a charge of +1, with two unpaired electrons and 76% of the atoms' spin on one Co, it has 2 S at 2.31 to 2.75 Å, 3 Ge at 2.50 to 2.70 Å and 1 Se at 2.59 Å. At a charge of 0, with three unpaired electrons and 80% of the atoms' spin on one Co, it has 2 S at 2.35 to 2.77 Å, 3 Ge at 2.52 to 2.70 Å and 1 Se at 2.61 Å. At a charge of −1, with two unpaired electrons and 76% of the atoms' spin on one Co, it has 2 S at 2.33 to 2.65 Å, 3 Ge at 2.61 Å and 1 Se at 2.75 Å, and one S atom has moved 1.0 Å off its site.", "The defect's own relaxation in DD-RSH-CAM gained 0.13 eV at +3, 0.11 eV at +2, 2.59 eV at +1, 0.65 eV at 0 and 2.12 eV at −1. At a charge of 0 and −1 a carrier has a wide orbital, which in so small a cell gains up to 0.13 eV too much by exchange with itself, so it may be bound that much less.", "At a charge of +1 the defect can capture a hole from the valence-band top, which frees 1.05 eV. The atoms then move, by 9.2 amu^½ Å in mass-weighted distance, and give 0.68 eV to phonons, so the emission peaks at 0.37 eV. Of that relaxation, 0.09 eV is the correction for the cell's size, mostly for the ions' polarisation beyond it. The motion and its forces are only those within the cell. By the forces that set off that motion, the phonons' mean energy is 12 meV, and so the Huang–Rhys factor is 56. That makes the band 0.21 eV wide at half its height in the cold, and 0.44 eV at 300 K. The two states' parabolas cross 0.05 eV up, which is the classical barrier to capture without light. Any error in DD-RSH-CAM's gap passes into these energies. Stiff modes rule the phonons' mean energy, so the Huang–Rhys factor is a lower bound. This isn't the light of a transition within Co's own d or f shells, which wasn't calculated. By these energies so much of what the capture frees goes to phonons that it would hardly give light, so its peak and width are only for information. This hybrid's light, as it's calculated here, wasn't checked against measurement. This capture's relaxation rests on one k-point in the first supercell, and has no usable check on more. ", "Where Co has a partly filled d or f shell, its levels are less sure, since its starting structures and spins come from semilocal functionals, and a hybrid too can misplace such a shell.", "The charge +1 is stable by only 0.04 eV, which is within this method's error, so it may not be stable at all."]}, "run_times": ["HSE06 single point, with a search for lower states, in our DFT code, 2 runs (64 to 65 atoms): 454 to 1,726 s each on 8 vCPUs (AMD EPYC, Intel Xeon).", "HSE06 relaxation, with a search for lower states, in our DFT code, 11 runs (64 to 65 atoms): 759 to 7,445 s each on 8 vCPUs (AMD EPYC, Intel Xeon).", "HSE06 band edges of the host in our DFT code, 2 runs (16 atoms): 51 to 62 s each on 16 vCPUs (AMD EPYC, Intel Xeon).", "HSE06 relaxation of the host's own cell in our DFT code (16 atoms): 236 s on 8 vCPUs (Intel Xeon).", "DD-RSH-CAM single point, with a search for lower states, in our DFT code, 2 runs (64 to 65 atoms): 1,006 to 2,990 s each on 8 vCPUs (AMD EPYC, Intel Xeon).", "DD-RSH-CAM relaxation, with a search for lower states, in our DFT code, 13 runs (64 to 65 atoms): 456 to 31,267 s each on 8 vCPUs (AMD EPYC, Intel Xeon).", "DD-RSH-CAM band edges of the host in our DFT code, 2 runs (16 atoms): 79 to 171 s each on 16 vCPUs (AMD EPYC, Intel Xeon).", "DD-RSH-CAM relaxation of the host's own cell in our DFT code (16 atoms): 495 s on 8 vCPUs (Intel Xeon).", "HSE06 single point of a reference in our DFT code (2 atoms): 239 s on 8 vCPUs (AMD EPYC).", "r²SCAN+rVV10 single point, with a search for lower states, in our DFT code, 5 runs (64 to 65 atoms): 70 to 470 s each on 8 vCPUs (AMD EPYC, Intel Xeon).", "r²SCAN+rVV10 single point of a reference in our DFT code (2 atoms): 22 s on 8 vCPUs (AMD EPYC).", "G₀W₀ of the host in our DFT code (16 atoms): 325 s on 16 vCPUs (Intel Xeon).", "G₀W₀ of a doped supercell in our DFT code (65 atoms): 135 s on 16 vCPUs (AMD EPYC)."]}